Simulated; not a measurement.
{"formula": "Ba2CoSbO6", "space_group": "I4/mmm", "property": "magnetic ground state among collinear orders", "method": {"name": "r²SCAN+U (U = 2.3 eV on Co)", "program": "dft", "known_error": "On oxides and halides with a U in our tests, it told rightly whether a magnet has a net moment or is an antiferromagnet in 158 of 184, missed measured ordered moments by 0.3 μB on average, and gave an order to 10 of 11 that really have none. Its competing phases and elements may have used one too. Put on one zero, their energies agreed within 0.13 meV per atom in nine of ten, but about one magnetic run in fifty ended in another state."}, "notes": ["The moments are spins alone, and a site's is that within a sphere whose radius is about 0.4 of its atom's shortest bond.", "A label such as O2 counts that element's sites, in the structure's order.", "The values with spin–orbit coupling rest on a further run, with no atom moved and the spins started along c. All the others leave it out.", "In our tests on oxides, the gap in r²SCAN with a U missed measured ones by 0.5 eV on average, and was about as often too wide as too narrow."], "caution": "Some of these results are doubtful; see the notes after them.", "structure": {"cell": {"a": 5.831, "c": 7.86}, "sites": [["Ba", "4d", 0, 0.5, 0.25], ["Co", "2a", 0, 0, 0], ["Sb", "2b", 0, 0, 0.5], ["O", "4e", 0, 0, 0.2395], ["O", "8h", 0.2599, 0.2599, 0]], "relaxed_in": "r²SCAN+U (U = 2.3 eV on Co)", "starting_structure": "a calculated one from the Alexandria database"}, "values": {"magnetic_order": "antiferromagnetic", "kind_of_order_is_decided_in_this_method": false, "net_moment_μB_per_formula_unit": 0.0, "site_moments_μB": {"Co": [2.94, -2.94], "O2": [0.04, -0.04], "O1": [0.17, -0.17]}, "with_spin_orbit": {"sizes_of_spin_moments_μB": {"Co": 2.93, "O": {"from": 0.04, "to": 0.17}}}, "without_it_on_the_same_k_points": {"sizes_of_spin_moments_μB": {"Co": 2.94, "O": {"from": 0.04, "to": 0.17}}}, "list_of_orders_from_another_structure_or_filling": [{"order": "the ground state's order (spins opposed in all of the Co–Co pairs at 5.66 Å, all at 5.71 Å and half at 5.74 Å)", "energy_meV_per_magnetic_atom": -60}, {"order": "spins opposed in none of the Co–Co pairs at 5.66 Å, none at 5.71 Å and all at 5.74 Å", "energy_meV_per_magnetic_atom": -54}, {"order": "spins opposed in all of the Co–Co pairs at 5.66 Å, none at 5.71 Å and half at 5.74 Å", "energy_meV_per_magnetic_atom": -43}, {"order": "spins opposed in none of the Co–Co pairs at 5.66 Å, all at 5.71 Å and half at 5.74 Å", "energy_meV_per_magnetic_atom": -42}, {"order": "parallel spins", "energy_meV_per_magnetic_atom": 0}]}, "ground_state": {"method": "r²SCAN+U", "program": "dft", "energy_above_hull_meV_per_atom": 10}, "notes_on_the_results": {"notes": ["By their coarse meshes of k-points, the list's energies can be several meV off.", "The runs in the list of orders had another structure, spin state or filling of the orbitals than the ground state, so their energies don't measure the coupling of its spins.", "The crystal lies 10 meV per atom above another structure of this formula, one built by analogy with a form of Ba₂CoIrO₆, in space group C2/m.", "Spins are opposed in all of the Co–Co pairs at 5.70 Å and in none at 5.83 Å. The spins form alternating (001) layers, 3.9 Å apart.", "This is the lowest state found from six collinear starts. The list's distances and energies, per Co, are from rougher runs with fewer k-points, on the structure to which parallel spins first relaxed. With the two compared states relaxed and with the full k-points, this state lies 52 meV per Co below parallel spins. The list leaves out the state without moments, which lies at +948.", "Parallel spins gain 105 meV per Co by a distortion that changes the crystal's symmetry, to which an opposed order led, and the comparison allows for that.", "The electrons with a U may settle in several states, and this is the lowest that a search found in this cell. The orbitals with a U have less symmetry than the starting structure, and the atoms were free to follow. A run that starts from free atoms' orbitals, with high parallel spins, ends instead in a metal. That lies 33 meV per atom above the lowest state that a search of the orbitals finds, with both on a starting guess that a learned potential had relaxed and DFT hadn't."]}}